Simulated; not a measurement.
{"fragment": "CH3NCH", "formula": "C2H4N", "face": "C54-TiSi₂(131)", "about": "Part of a network of reactions for the thermal atomic layer deposition of TiSi2 on itself. The slab was cut from the crystal at rev-vdW-DF2's lattice (a = 4.805, b = 8.267, c = 8.541 Å), and is 7.5 Å thick, with its lowest 50% of atoms held and Si and Ti outermost. In rev-vdW-DF2 its surface energy is 10% above that of the lowest face that was tried, (111), at chemical potentials midway between those of the film's equilibria with its two neighbouring solids. In rev-vdW-DF2's tests of this slab with Cl, CO and an adatom, a finer k-mesh than the energies' moved an energy of adsorption by up to 0.01 eV (0.8%), a wider cell (where the site was the same) by 0.008 eV (0.5%), and more held layers by 0.01 eV (0.7%), where the percentages are of those energies' mean size. By rev-vdW-DF2's static energies this ending would take up more Si even at the film's Si-poor limit, so a lone fragment here binds to a face that would probably be partly covered. The film is taken to be this form of the crystal, though it may grow in another, or be amorphous.", "method": "Plane-wave PAW DFT. rev-vdW-DF2 made the structures and vibrations, from starts that learned potentials proposed, and r²SCAN+rVV10, optB88-vdW and RPBE are single points on those structures. optB88-vdW is close kin to rev-vdW-DF2, so their agreement shows little, and RPBE has no dispersion, so it binds large fragments too weakly. A star marks what is adsorbed. Each fragment is alone in its cell on a clean face, where a film that grows is crowded and rough. Energies are electronic, with no zero-point energy unless they say so. The slab is Ti24Si48, with its lowest 36 atoms held, in a cell of 1.11 nm² by 25 Å, with a dipole correction. Its k-mesh is 2×2 shifted for structures and 3×3 shifted for energies, which are extrapolated from a Gaussian smearing of 0.2 eV. Each energy had a search for lower electronic states. rev-vdW-DF2's also tested for a magnet, and the other methods have spin only where it found one. Free molecules and solids were relaxed in rev-vdW-DF2 too, in cells and meshes of their own, and each method has one cutoff for them and the slab. Atoms count as bonded within 1.22 times the sum of their covalent radii plus 0.1 Å, and hollows of different stacking aren't told apart. Wavenumbers are with the slab held still, so by the reduced mass the stretch of a bond to one of its atoms is too low, by up to about half where that atom is much the lighter.", "search": "The learned potential PET-MAD relaxed 112 starts, which were made by docking it at random sites. It then tried 64 changes to the lowest. Another learned potential relaxed 144 more starts. DFT relaxed 5 of the proposed structures.", "known_errors": ["Against 9 binding energies of H, O and small molecules on Ru, Rh and Ir, derived from measurements, the mean absolute error was 0.33 eV (29% of the mean size) in rev-vdW-DF2, 0.49 (43%) in r²SCAN+rVV10, 0.33 (29%) in optB88-vdW and 0.29 (25%) in RPBE. In rev-vdW-DF2, all of them were too strong. RPBE's error is mostly that of NH₃ and two alkanes, which it binds too weakly or not at all. In rev-vdW-DF2, 7 differences between them of over 0.2 eV (0.61 on average) were 25% off, and 100% had the right sign. So rev-vdW-DF2 missed our pass mark (0.2 eV and 25%, with differences under 50% off and 85% right in sign). Trends between faces are barely tested. No measured case had a halogen, a precursor or a large ligand, or was on Mo or a compound.", "A random 75 early fragments were searched again, about three times as hard and from another seed. In rev-vdW-DF2 that found a state over 0.1 eV lower (3% of a mean formation energy) in 6 of them, by at most 0.8 eV. The larger ones among them had had about 50 to 65 starts on PET-MAD, where later ones have 112."], "first_starts_that_became_something_else_on_PET-MAD": {"CH3NC* + H*": 1}, "formation_energy_eV": {"reaction": "2 CH4(g) + NH3(g) → CH3NCH* + 3.5 H2(g)", "rev-vdW-DF2": 1.23, "r²SCAN+rVV10": 1.5, "optB88-vdW": 1.19, "RPBE": 2.38, "range": "1.19 eV, 76% of their mean size (0.31 eV without RPBE)", "signs": "agree"}, "in_rev-vdW-DF2": {"bonded": "C to 1 Si and 1 Ti; N to 1 Si and 1 Ti", "bonds_to_the_slab_Å": {"C1–Si(s)": [1.85], "C1–Ti(s)": [2.31], "N3–Si(s)": [1.85], "N3–Ti(s)": [2.29]}, "own_bonds_Å": {"C1–H2": 1.1, "C1–N3": 1.38, "N3–C4": 1.47, "C4–H5": 1.1, "C4–H6": 1.1, "C4–H7": 1.1}, "bader_charge_e": -1.5, "bader_charges_e": {"C1": -0.47, "H2": 0.04, "N3": -1.43, "C4": 0.31, "H5": 0.02, "H6": 0.01, "H7": 0.02}, "work_function_eV": {"clean": 4.38, "with_it": 3.89}, "d_band_centre_of_the_bonded_atoms_when_clean_eV": 1.23, "largest_move_of_a_slab_atom_Å": 0.26, "wavenumbers_cm-1": "123 195 215 278 342 384 432 681 717 957 1084 1094 1237 1261 1388 1430 1433 2912 2978 3000 3016", "poses_and_their_eV_above_it_on_the_structures_mesh": [["C to 1 Si and 1 Ti; N to 1 Si and 1 Ti", 0.0], ["C to 1 Si and 1 Ti; N to 2 Ti", 0.09], ["C to 1 Si and 2 Ti; H to 1 Ti; N to 1 Ti", 0.11], ["C to 1 Si and 1 Ti; N to 1 Si and 1 Ti", 0.13], ["C to 2 Si; N to 1 Si and 1 Ti", 0.49]], "structure_Å": "C1 0.00 0.00 1.29; H2 0.69 0.27 2.09; N3 -1.25 0.57 1.34; C4 -1.61 1.38 2.52; H5 -1.88 0.72 3.36; H6 -2.46 2.02 2.28; H7 -0.75 2.00 2.81; Ti(s) -0.25 1.36 -0.56; Si(s) 0.40 -1.26 -0.01; Si(s) -2.48 0.10 0.04"}, "run_times": ["a search for a fragment's poses with the learned potential PET-MAD (79 atoms): 309 s on 16 vCPUs (AMD EPYC).", "relaxations with a learned potential, and not DFT (79 atoms): 14 s on one shared H100.", "rev-vdW-DF2 relaxation of a slab, 6 runs (72 to 79 atoms): 31 to 138 s each on 16 vCPUs (AMD EPYC, Intel Xeon).", "rev-vdW-DF2 single point on a slab, with a search for lower electronic states, 4 runs (72 to 79 atoms): 14 to 624 s each on 16 vCPUs (AMD EPYC, Intel Xeon).", "r²SCAN+rVV10 single point on a slab, with a search for lower electronic states, 2 runs (72 to 79 atoms): 104 to 903 s each on 16 vCPUs (AMD EPYC, Intel Xeon).", "optB88-vdW single point on a slab, with a search for lower electronic states, 2 runs (72 to 79 atoms): 31 to 62 s each on 16 vCPUs (AMD EPYC).", "RPBE single point on a slab, with a search for lower electronic states, 2 runs (72 to 79 atoms): 31 to 40 s each on 16 vCPUs (AMD EPYC, Intel Xeon).", "rev-vdW-DF2 force constants of an adsorbate by finite differences in the DFT code, 2 runs (79 atoms): 348 to 357 s each on 16 vCPUs (AMD EPYC, Intel Xeon)."]}